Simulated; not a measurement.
{"formula": "Tl4CdI6", "space_group": "P4/mnc", "property": "an insulator's quasiparticle gap, as photoemission measures it", "method": {"name": "a repeat of G₀W₀, starting from the crystal as relaxed in r²SCAN+rVV10", "program": "VASP 6.6.1", "settings": {"start": "r²SCAN"}, "as_run": ["VASP couldn't repeat G₀W₀ from r²SCAN. Its runs for the basis gave no result. GW on this cell needed more memory than we give it."], "the_first_calculation_in_general": "One step of many-body perturbation theory corrects a starting functional's band edges for screened exchange and correlation. Excitons, phonons and spin–orbit coupling, which usually lower absorption edges, are left out. Started from r²SCAN it averaged 0.1 eV above 24 simple solids' measured gaps, and started from HSE06 0.3, scattering by 0.2. From r²SCAN, shallow filled d levels left gaps too narrow, by 1.4 eV in CuCl and 0.5 in ZnO, probably partly because our basis is incomplete. Our DFT code calculates the quasiparticle levels. Our own scripts extrapolate them in plane waves and k-points, interpolate the corrections onto the crystal's denser bands, and for heavy atoms may estimate spin–orbit coupling from its effect in r²SCAN."}, "structure": {"cell": {"a": 9.102, "c": 9.706}, "sites": [["Tl", "8g", 0.1457, 0.6457, 0.25], ["Cd", "2a", 0, 0, 0], ["I", "4e", 0, 0, 0.2933], ["I", "8h", 0.1417, 0.3122, 0]], "relaxed_in": "r²SCAN+rVV10", "starting_structure": "a measured one from the Crystallography Open Database"}, "values": {}, "notes_on_the_results": {"notes": ["VASP couldn't repeat G₀W₀ from r²SCAN. Its runs for the basis gave no result. GW on this cell needed more memory than we give it.", "On its main run's k-points VASP gives 2.93 eV and our DFT code 2.95. VASP's figure is set aside, since the two codes' PAW files differ in so small a basis."]}, "run_times": {"this_calculation": ["VASP, G₀W₀@r²SCAN quasiparticle energies with their ground state (22 atoms, 1 k-point, 2,100 bands, 100 eV screening cutoff): 18 min on 60 vCPUs (Intel Xeon).", "VASP, G₀W₀@r²SCAN quasiparticle energies with their ground state, out of memory (22 atoms, 1 k-point, 165 eV screening cutoff): 76 s on 60 vCPUs (Intel Xeon).", "Together these used 20 vCPU-hours."]}}